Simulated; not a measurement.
{"formula": "CuS2", "space_group": "Pa-3", "property": "electric field gradients and quadrupole couplings", "method": {"name": "r²SCAN+rVV10", "program": "dft", "known_error": "In our tests on 74 crystals, 83 quadrupole couplings of various elements lay typically 10% from the measured ones, and within 25% four times in five, though small ones can be far off."}, "notes": ["The gradients are for atoms at rest. Vzz is the tensor's principal value of largest size. A coupling is the size of eQVzz/h, for the isotope's tabulated quadrupole moment Q (Stone, IAEA, INDC(NDS)-0833, 2021).", "The remaining notes are on the crystal's structure and ground state.", "The measured crystal that matches it was made under high pressure, and may be only metastable at normal pressure."], "caution": "Some of these results are doubtful; see the notes after them.", "values": {"sites": {"Cu": {"Vzz_1e21_V_per_m2": 0.35, "asymmetry": 0.0, "Vzz_axis": "along ⟨111⟩", "isotope": "63Cu", "quadrupole_coupling_size_MHz": 1.89, "highest_NQR_line_MHz": 0.943}, "S": {"Vzz_1e21_V_per_m2": 17.7, "asymmetry": 0.0, "isotope": "33S", "quadrupole_coupling_size_MHz": 29.8, "highest_NQR_line_MHz": 14.9}}}, "structure": {"cell": {"a": 5.757}, "sites": [["Cu", "4a", 0, 0, 0], ["S", "8c", 0.3985, 0.3985, 0.3985]], "relaxed_in": "r²SCAN+rVV10", "starting_structure": "a calculated one from the Materials Project"}, "ground_state": {"method": "r²SCAN+rVV10", "program": "dft", "energy_above_hull_meV_per_atom": 0, "magnetic_order": "none"}, "notes_on_the_results": {"notes": ["At Cu, a coarser mesh of k-points changes the gradient by 15%.", "Among the atoms of Cu, Vzz lies along 4 different directions.", "By Löwdin's projections, Cu's d orbitals hold 9.63 electrons, and dxy + dx²−y² − (dxz + dyz)/2 − dz² is 0.00, with z along the axis of Vzz. These counts move charge from anions to cations, so they compare only between sites with like neighbours, and to about 0.03 electron. A positive imbalance makes Vzz more positive, but uneven p orbitals, which aren't counted, often outweigh it.", "At S, a coarser mesh of k-points may change the gradient by up to a quarter, or by 0.04 × 10²¹ V/m² where it is small.", "The remaining notes are on the crystal's structure and ground state.", "The crystal's relaxation began in space group Pbca with 12 atoms in the primitive cell, and ended within 0.03 Å of the higher symmetry of space group Pa-3.", "The crystal's strongest bonds, judged by their lengths, formed layers before its relaxation, and now form a three-dimensional network."]}, "run_times": {"this_property": ["r²SCAN+rVV10 single point with electric field gradients (12 atoms, 1,024 k-points): 5 s on 16 vCPUs (AMD EPYC).", "r²SCAN+rVV10 single point with electric field gradients (12 atoms, 432 k-points): 26 s on 4 vCPUs (Intel Xeon).", "r²SCAN+rVV10 single point (12 atoms, 432 k-points): 12 s on 4 vCPUs (Intel Xeon).", "Together these used 3.9 vCPU-minutes."]}}